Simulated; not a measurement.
{"formula": "CrCo7", "space_group": "P-6m2", "property": "orbital make-up of the electronic states", "method": {"name": "r²SCAN, with Löwdin's projections of the states", "program": "our DFT code", "known_error": "In our tests on 61 crystals, our DFT code and VASP agreed within 0.05 eV on a centre and 1 point on a share nine times in ten, but another choice of orbitals often changes a share by 10 to 60% of itself, and typically moves a centre by 0.1 eV, or by 0.3 for an early metal's d and 0.7 for a metal's p."}, "notes": ["Our DFT code projects the states on free atoms' orbitals, made orthogonal by Löwdin's method, and our own script averages over energy, so counts and shares are approximate.", "A shell's centre is the mean energy of the middle 80% of its filled states, over all its element's atoms, and its marks are the means around their 10% and 90% points. Its count includes its share of the bonds, so a formally empty shell has one too.", "Energies are from the Fermi level, and states are counted down to −12 eV, or −17 for Cr 3d. A shell may have gaps between its marks, so its centre is a mean and needn't be a level. Weight in a distant band can pull a mark far out, and the centre too.", "Densities of states are of both spins, and are converged to about 5%, except beside narrow peaks and in dips. Those at the Fermi level are averaged over about 0.1 eV, so beside a steep edge they take in its tail.", "The rest of the states lies in shells that aren't named, such as most elements' outer s, or in no orbital, as between the atoms. Most metals' empty p shells aren't projected on, so their neighbours' counts and shares take in part of that weight.", "The remaining notes are on the crystal's structure and ground state.", "r²SCAN puts the magnetic metals Cr, Fe and Co too low in energy beside many of their compounds, so one that has been made can seem unstable, most of all where that element is among its competing phases.", "r²SCAN can give a metal moments that are too large, or that the real one lacks, and can choose the wrong order."], "values": {"filled_shells": {"Cr 3d": {"electrons_per_atom": 5.0, "centre_eV": -3.03, "lower_mark_eV": -5.0, "upper_mark_eV": -0.8}, "Co 3d": {"electrons_per_atom": 7.8, "centre_eV": -2.68, "lower_mark_eV": -4.8, "upper_mark_eV": -0.8}}, "states_at_the_fermi_level_per_eV_per_atom": 0.8, "mean_states_per_eV_per_atom_in_ranges_from_the_fermi_level": {"−1.5 to 0 eV": 1.31, "−0.3 to 0 eV": 0.74, "0 to 0.3 eV": 0.74, "0 to 1.5 eV": 1.26}, "shares_at_the_fermi_level_percent": {"Co 3d": 80, "Cr 3d": 9, "the rest": 11}, "states_at_the_fermi_level_per_eV_per_atom_of_its_element": {"Cr 3d": 0.6, "Co 3d": 0.73}}, "structure": {"cell": {"a": 5.002, "c": 4.01}, "sites": [["Cr", "1a", 0, 0, 0], ["Co", "1d", "1/3", "2/3", 0.5], ["Co", "3j", 0.5003, 0.4997, 0], ["Co", "3k", 0.8298, 0.1702, 0.5]], "relaxed_in": "r²SCAN", "starting_structure": "a calculated one from the Alexandria database"}, "ground_state": {"method": "r²SCAN", "program": "our DFT code", "energy_above_hull_meV_per_atom": 108, "magnetic_order": "ferrimagnetic"}, "notes_on_the_results": {"notes": ["Within 1.5 eV of the Fermi level the density of states, per eV and atom and averaged over about 0.1 eV, is highest (2.35) at −1.40 eV. Within 1.5 eV of the Fermi level it is lowest (0.65) at +0.25 eV."]}, "run_times": {"this_property": ["Our DFT code, r²SCAN single point with density of states (8 atoms, 576 k-points, 3,600-point k-mesh for the density of states, spin-polarised): 44 s on 16 vCPUs (AMD EPYC)."]}}